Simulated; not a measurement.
{"formula": "Mg30NiCoO32", "space_group": "P4/mmm", "property": "refractive index and optical absorption", "method": {"name": "r²SCAN+U by independent particles, moved to HSE06's gap, without excitons, local fields, phonons or spin–orbit coupling", "program": "dft", "known_error": "We have no test on magnets, and in our tests on 54 other crystals with direct gaps over 1.2 eV, it missed the refractive index measured below the gap by 3% on average."}, "notes": ["In a magnet one shift for all transitions is crude, and those within an ion's own shell, which colour many such crystals, are missing.", "The onsets share the error of HSE06's gap. In our tests on 44 magnetic insulators of 3d metals, HSE06 missed the measured gap, mostly an edge of absorption, by 0.7 eV on average, and was usually too wide.", "The remaining notes are on the crystal's structure and ground state.", "In our tests on oxides, the gap in r²SCAN with a U missed measured ones by 0.5 eV on average, and was about as often too wide as too narrow.", "r²SCAN+U can choose the wrong magnetic order, or give one to a crystal that really has none."], "caution": "Some of these results are doubtful; see the notes after them.", "structure": {"cell": {"a": 8.411, "c": 8.411}, "sites": [["Mg", "1a", 0, 0, 0], ["Mg", "1c", 0.5, 0.5, 0], ["Mg", "2e", 0, 0.5, 0.5], ["Mg", "2f", 0, 0.5, 0], ["Mg", "4j", 0.25, 0.25, 0], ["Mg", "4k", 0.2495, 0.2495, 0.5], ["Mg", "8s", 0.2495, 0, 0.2506], ["Mg", "8t", 0.25, 0.5, 0.2502], ["Ni", "1b", 0, 0, 0.5], ["Co", "1d", 0.5, 0.5, 0.5], ["O", "2g", 0, 0, 0.2488], ["O", "2h", 0.5, 0.5, 0.2471], ["O", "4i", 0, 0.5, 0.25], ["O", "4l", 0.2498, 0, 0], ["O", "4m", 0.251, 0, 0.5], ["O", "4n", 0.2498, 0.5, 0], ["O", "4o", 0.2469, 0.5, 0.5], ["O", "8r", 0.25, 0.25, 0.2504]], "relaxed_in": "r²SCAN+U (U = 2.4 eV on Ni and 2.3 eV on Co)", "starting_structure": "a calculated one from the Materials Project"}, "values": {"refractive_index_at_long_wavelengths": 1.7, "electronic_permittivity": 2.91, "refractive_index_at_589_nm": 1.72, "birefringence_at_long_wavelengths": 0.0, "birefringence_at_589_nm": 0.0, "abbe_number": 64, "onset_of_direct_absorption_at_1_per_μm_eV": 5.31, "onset_above_band_gap_eV": 0.58, "onset_of_direct_absorption_at_10_per_μm_eV": 6.76, "direct_absorption_at_589_nm_per_μm": 0, "efficiency_of_an_ideal_solar_cell_0.5_μm_thick_by_direct_absorption_percent": 0.0}, "ground_state": {"method": "r²SCAN+U", "program": "dft", "energy_above_hull_meV_per_atom": 1, "magnetic_order": "ferrimagnetic", "kind_of_order_is_decided_in_this_method": false}, "notes_on_the_results": {"notes": ["Every transition is moved up by 1.10 eV, which makes the least direct gap 4.74 eV, as in HSE06. That is also its band gap, to within 0.02 eV. The calculated cell is nearly 32 copies of a smaller one, whose bands it folds together, so the least direct gap here may be an indirect gap of that smaller cell.", "The transition across r²SCAN+U's least direct gap, at Z in this cell's folded zone, is forbidden or nearly so: its Kane energy 2|p|²/m is under 0.01 eV. The first transition at that point whose mean Kane energy is 1 eV or more lies 2.37 eV higher.", "Direct absorption that is under 1 per μm, but can still matter in a thick piece, begins at the least direct gap of 4.74 eV.", "Some polarisation reaches 1 per μm at 5.29 eV, but from 5.42 to 5.82 eV none does, and only at 5.93 eV do they all. By axis, it is first reached at 5.29 eV across c and 5.89 eV along c. In between, the strongest absorption falls back to 0.11 per μm, at 5.46 eV.", "Up to 12 eV, the mean ε₂, smoothed by 0.1 eV, has a peak of 3.0 at 10.8 eV.", "A weaker band lies below the main absorption, and the onset at 1 per μm may be either's.", "The remaining notes are on the crystal's structure and ground state.", "The magnetic order is undecided, since the lowest states are too close to rank with confidence."]}, "run_times": {"this_property": ["HSE06 single point with band energies (64 atoms, 12 k-points, bands at 3 k-points, spin-polarised): 3.4 min on 32 vCPUs (Intel Xeon).", "r²SCAN+U single point with independent-particle optics (64 atoms, 96 k-points, 48-point k-mesh for the optics, 423 bands, k·p interpolation between the k-points, spin-polarised): 3.0 min on 16 vCPUs (AMD EPYC).", "r²SCAN+U single point with independent-particle optics (64 atoms, 96 k-points, 1 k-point for the optics, 105 empty bands, spin-polarised): 4.2 min on 16 vCPUs (AMD EPYC).", "Together these used 3.7 vCPU-hours."]}}